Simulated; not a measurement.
{"formula": "SrMg", "space_group": "Pm-3m", "property": "surface energy and work function", "of": {"face": "(1 1 0)", "termination": "SrMg, with SrMg at 2.97 Å beneath it as cut"}, "method": {"name": "r²SCAN on a slab", "program": "dft", "known_error": "In our r²SCAN tests, work functions were 0.2 eV too low on average and up to 0.7 (37 faces of 16 crystals), and five elements' mean surface energies within 21% of measurement; compounds' are untested."}, "notes": ["The surface stress is rough: in our test on one face of a metal, it went from 0.8 to 1.9 N/m with the mesh and the thickness.", "The cut breaks 16.1 Sr–Mg (3.64 Å) and 8.0 Sr–Sr (4.20 Å) bonds per nm², for the two new faces together.", "The slab is bare and stoichiometric. A learned potential (PET-OMat) chose its cut and starting positions, from which r²SCAN relaxed it. A reconstruction may have been missed, and no other thickness was tried."], "structure": {"cell": {"a": 4.197}, "sites": [["Sr", "1a", 0, 0, 0], ["Mg", "1b", 0.5, 0.5, 0.5]], "relaxed_in": "r²SCAN", "starting_structure": "a calculated one from the Materials Project", "slab": {"atoms": 10, "thickness_A": 14.8, "surface_cell": {"a": 4.2, "b": 5.94, "gamma": 90.0}}}, "values": {"surface_energy_J_per_m2": 0.52, "work_function_eV": 2.84, "tensile_surface_stress_averaged_over_directions_N_per_m": 0.1, "outer_atoms_move_out_from_slab_middle_A": {"Sr": 0.04, "Mg": -0.24}}, "ground_state": {"method": "r²SCAN", "program": "dft", "energy_above_hull_meV_per_atom": 37, "magnetic_order": "none"}, "run_times": {"this_property": ["The learned potential PET-OMat, first guess at the structure, which DFT may not use (2 atoms): 7 s on 4 vCPUs (Intel Xeon).", "The learned potential PET-OMat, screening and relaxations of candidate slabs, 3 runs (at most 112 atoms): from 19 s (1 face) to 48 s (8 faces) on 16 vCPUs, summing to 97 s.", "r²SCAN relaxation in a fixed cell, 4 runs (cell with vacuum): from 12 s (10 atoms, 63 k-points, 4 steps) to 44 s (24 atoms, 28 k-points, 5 steps) on 16 vCPUs (AMD EPYC), summing to 80 s.", "r²SCAN single point, 7 runs: from 9 s (2 atoms, 2,704 k-points) to 59 s (4 atoms, 1,620 k-points) on 4 vCPUs (AMD EPYC), summing to 3.2 min.", "r²SCAN single point (24 atoms, 60 k-points, cell with vacuum): 39 s on 16 vCPUs (AMD EPYC).", "Together these used 71 vCPU-minutes.", "These runs were for 4 cuts of its faces together."]}}